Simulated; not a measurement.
{"formula": "Ti4CoZn", "space_group": "P4/mmm", "property": "relaxed structure and formation energy", "method": {"name": "r²SCAN", "program": "dft", "known_error": "On magnetic metals in our tests, it missed measured formation enthalpies by 0.08 eV per atom and volumes by 2% on average. Its competing phases and elements may have used one too. Put on one zero, their energies agreed within 0.13 meV per atom in nine of ten, but about one magnetic run in fifty ended in another state."}, "notes": ["A learned potential took the relaxation's first steps, and DFT finished it. No distortion of lower symmetry was looked for, except any that an order of spins or orbitals brings, so the crystal may be unstable against one.", "The hull is built from a list of measured and predicted phases of these elements, in the same method. Most of those were relaxed by a learned potential and then loosely by DFT, which in a few left the potential's cell as it was.", "In our tests the cohesive energies of 22 transition metals missed by 0.4 eV per atom on average, and a compound carries its elements' errors in proportion.", "The states at the Fermi level are averaged over about 0.1 eV.", "A label such as Ti1 counts that element's sites, in the structure's order.", "The formation energy is relative to ω-Ti (lower in r²SCAN than its usual form), ferromagnetic fcc Co (lower in r²SCAN than its usual form) and hcp Zn.", "Our list of phases has no other structure of this formula, so none was compared.", "r²SCAN puts the magnetic metals Cr, Fe and Co too low in energy beside many of their compounds, so one that has been made can seem unstable, most of all where that element is among its competing phases. In our tests, the formation energies of CoSb, Co₂P, Zr₂Co, HfCo₂, FeGe, FeSi and Cr₃Si lay about 0.1 to 0.2 eV per atom above measured ones, but those of Pt's alloys with Cr or Fe (CrPt₃, FePt, FePt₃ and Fe₃Pt) lay about as far below.", "r²SCAN can give a metal moments that are too large, or that the real one lacks, and can choose the wrong order."], "caution": "Some of these results are doubtful; see the notes after them.", "structure": {"cell": {"a": 2.988, "c": 10.241}, "sites": [["Ti", "2g", 0, 0, 0.3272], ["Ti", "2h", 0.5, 0.5, 0.1467], ["Co", "1a", 0, 0, 0], ["Zn", "1d", 0.5, 0.5, 0.5]], "relaxed_in": "r²SCAN", "before_relaxation": {"source": "a calculated one from the Open Quantum Materials Database", "space_group": "P4/mmm", "cell": {"a": 2.98, "c": 10.224}, "sites": [["Ti", "2g", 0, 0, 0.3244], ["Ti", "2h", 0.5, 0.5, 0.1467], ["Co", "1a", 0, 0, 0], ["Zn", "1d", 0.5, 0.5, 0.5]]}}, "values": {"formation_energy_eV_per_atom": -0.23, "energy_above_hull_meV_per_atom": 0, "cohesive_energy_eV_per_atom": 4.39, "band_gap_eV": 0.0, "states_at_fermi_level_per_eV_per_atom": 0.54, "unenhanced_sommerfeld_coefficient_mJ_per_K2_per_mol_of_atoms": 1.28, "density_g_per_cm3": 5.73, "volume_Å3_per_atom": 15.24, "magnetic_order": "antiferromagnetic", "kind_of_order_is_decided_in_this_method": false, "net_moment_μB_per_formula_unit": 0.0, "dimensions_of_bonding": 3, "is_polar": false, "nearest_neighbours_Å": {"Ti–Co": 2.59, "Ti–Zn": 2.76}, "neighbours": {"Ti1": "4 Zn at 2.76 Å and 8 Ti (4 at 2.81 and 4 at 2.99 Å)", "Ti2": "4 Co at 2.59 Å and 9 Ti (4 at 2.81, 4 at 2.99 and 1 at 3.01 Å)", "Co": "8 Ti at 2.59 Å and 4 Co at 2.99 Å", "Zn": "8 Ti at 2.76 Å and 4 Zn at 2.99 Å [cuboctahedron]"}, "lowest_mixture_of_other_formulas": [{"formula": "Ti8CoZn3", "space_group": "P4/mmm", "share_of_atoms": 0.667, "formation_energy_eV_per_atom": -0.205, "structure_is_by_analogy": true}, {"formula": "TiCo", "space_group": "Pm-3m", "share_of_atoms": 0.222, "formation_energy_eV_per_atom": -0.408, "structure_is_from": "the Materials Project"}, {"formula": "Ti", "share_of_atoms": 0.111}], "energy_above_that_mixture_meV_per_atom": -3}, "notes_on_the_results": {"notes": ["The relaxed crystal is itself among the listed phases, one from OQMD.", "The magnetic order is undecided, since the lowest states are too close to rank with confidence."]}, "run_times": {"relaxation_and_ground_state": ["The learned potential PET-OMat, first guess at the structure, which DFT may not use (6 atoms): 9 s on 4 vCPUs (AMD EPYC).", "r²SCAN single point, 11 runs: from 10 s (6 atoms, 486 k-points, light settings) to 30 s (12 atoms, 256 k-points, spin-polarised, light settings) on 4 vCPUs (AMD EPYC), summing to 3.5 min.", "r²SCAN single point, 6 runs (spin-polarised): from 12 s (12 atoms, 256 k-points, light settings) to 29 s (24 atoms, 162 k-points, light settings) on 16 vCPUs (AMD EPYC), summing to 2.1 min.", "r²SCAN relaxation, 2 runs (6 atoms, spin-polarised): 9 s (972 k-points, 4 steps) and 12 s (400 k-points, 6 steps) on 16 vCPUs (AMD EPYC).", "r²SCAN single point with band energies (12 atoms, 576 k-points, bands at 147 k-points, spin-polarised): 36 s on 16 vCPUs (AMD EPYC).", "Together these used 64 vCPU-minutes."]}}